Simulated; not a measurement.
{"material": "Au(111) on AlPO₄(10−12) (berlinite structure)", "family": "metal films on oxides and halides", "design": {"metal": "Au(111)", "substrate": "AlPO4(10-12)"}, "interface": "Au(111) on AlPO₄(10−12) (berlinite structure)", "metal_structure": "fcc", "model": "A clean film on a clean face, at 0 K. It is strained to a common cell with at least six of its atoms to a layer, and never to a smaller one or a multiple of that, even where the two lattices match, so it usually meets the face at many different sites. The work of adhesion is the work to part them, or twice the metal's surface energy if that is less. The contact angle follows from it by the Young–Dupré equation.", "method": "r²SCAN+rVV10 with PAW, in the DFT code. The learned potential PET-MAD searched for the face's reconstruction and the film's placing, and DFT relaxed the lowest that it found, with the ceramic's lower half held and the film's outer layers rigid. There is no dipole correction. The search had left different reconstructions on the slab's top and its underside, and the film was laid on each. The first is the top's, and the second is the underside's, copied to the top. The work is counted from the more stable interface, which is the second, to the lower of the two bare slabs and of the two free films. The structures, the distances and the work before the sides relax are that interface's. The ceramic's surface energy is that of a slab with the lower of those two reconstructions on both sides, by r²SCAN+rVV10, with its own PAW datasets and a smooth cutoff centred on 540 eV. Each material's crystal, the ceramic's surface energy and the metal's were calculated once beforehand, and aren't among this design's timed runs. The crystals are from the DFT code, and a surface energy whose method isn't given above is from the DFT code.", "check_against_measurements": {"summary": "The work of adhesion was compared with published wetting, mostly read at second hand (Harding 1970, Ogino 1973, Li 1992, Gladkikh 2015, and others). Nearly all is of liquid drops, whose works were divided by 0.78, the median ratio of the liquids' measured tensions to the calculated surface energies. On 46 pairs, changes were 0.73 J/m² off, against 0.84 for predicting none, but changes of substrate alone were no better than predicting none, and Fe, Co and Ni on silica came out about 1 J/m² too low. So the least change is supported only for a change of metal. A single contact angle, fitted to all pairs, does better, at 0.60. Pairs that reacted in the laboratory were left out, though some are allowed here, such as Ti on MgO. The angle was not scored, and the height and the barrier are unchecked. Three pairs that were found later, on Y₂O₃ and BaTiO₃, were missed by 0.4 to 0.6 J/m², and leave those figures nearly as they are. Only 16 of the listed crystals were compared, so the rest are unchecked, as are films of Sb, Bi and compounds.", "properties": {"work of adhesion": {"bar": "missed, with an error in a change of 0.73 J/m² where at most 0.45 was allowed, and 73% of signs right where 80% were needed", "least_change_taken_as_resolved": "0.8 J/m²"}}, "failed": {"a work of adhesion's change between two substrates": "an error in a change of 0.68 J/m², against a bar of 0.45 and 0.60 for predicting no change"}}, "known_limit": "The work to part is the strained film's, while the metal's surface energy is the unstrained one. The contact angle, the cap on the work of adhesion and any interface energy therefore mix the two, and may be biased where the strain changes the film's area by over 5%, as it does in this cell. The size of that bias wasn't calculated.", "caution": "Some of these results are doubtful; see the notes after them.", "work_of_adhesion_J_per_m2": 0.34, "work_to_part_J_per_m2": 0.34, "work_to_part_before_sides_relax_J_per_m2": 0.35, "work_to_part_by_PET_MAD_J_per_m2": 0.03, "given_back_as_sides_relax_J_per_m2": {"film": 0.0, "ceramic": 0.01}, "contact_angle_degrees": null, "metal_surface_energy_J_per_m2": 1.22, "ceramic_surface_energy_mean_of_both_faces_J_per_m2": 1.08, "first_layer_above_highest_ceramic_atom_angstrom": 2.58, "first_layer_to_nearest_ceramic_atom": {"Au–O": {"least_angstrom": 2.83, "mean_angstrom": 3.4, "film_atoms": 10, "film_atoms_near_the_least": 3, "near_means_within_angstrom": 0.35}, "Au–Al": {"least_angstrom": 3.47, "mean_angstrom": 4.23, "film_atoms": 10, "film_atoms_near_the_least": 1, "near_means_within_angstrom": 0.35}, "Au–P": {"least_angstrom": 3.73, "mean_angstrom": 4.26, "film_atoms": 10, "film_atoms_near_the_least": 2, "near_means_within_angstrom": 0.35}}, "in_the_top_angstrom_of_a_cell_of_the_bare_face": "5 O, for the reconstruction under the film", "area_angstrom2": 67.5, "film_principal_strains": [-0.0259, -0.0483], "angle_as_laid_between_film_shortest_in_plane_bond_and_face_shortest_repeat_degrees": 29.4, "k_mesh": [5, 2, 1], "electron_barrier_with_HSE06_edges_eV": 3.6, "ceramic_HSE06_gap_on_its_mesh_eV": 7.84, "barrier_range_over_the_middle_atoms_eV": 0.58, "barrier_definition": "The bulk's HSE06 conduction edge, lined up on the electrostatic potential at the slab's middle atoms, less the slab's r²SCAN+rVV10 Fermi level. The range is the span of those atoms' line-ups. That span is between single sites of a thin, relaxed slab, and isn't the mean's error. In 173 test designs the innermost atoms alone moved the mean by at most about 0.25 eV.", "crystals": ["AlPO₄ is indexed in P3221, with a = 4.892 Å, c = 10.889 Å, as DFT relaxed it. It started from the Crystallography Open Database's entry 9006404, which PET-MAD relaxed first."], "structure_relaxed_by_PET_MAD": {"cell_angstrom": [[-1.635, 4.611, 0.0], [-13.004, -4.611, 0.0], [0.0, 0.0, 30.209]], "elements": ["O", "O", "Al", "P", "O", "O", "O", "O", "Al", "P", "O", "O", "O", "O", "P", "Al", "O", "O", "O", "O", "Al", "P", "O", "O", "O", "O", "Al", "P", "O", "O", "O", "O", "P", "Al", "O", "O", "O", "O", "Al", "P", "O", "O", "O", "O", "Al", "P", "O", "O", "O", "O", "P", "Al", "O", "O", "Au", "Au", "Au", "Au", "Au", "Au", "Au", "Au", "Au", "Au", "Au", "Au", "Au", "Au", "Au", "Au", "Au", "Au", "Au", "Au", "Au", "Au", "Au", "Au", "Au", "Au", "Au", "Au", "Au", "Au", "Au", "Au", "Au", "Au", "Au", "Au", "Au", "Au", "Au", "Au"], "positions_angstrom": [[-1.717, 0.103, 5.5], [-8.666, -0.375, 5.698], [-10.153, 0.272, 6.578], [-2.865, 0.334, 6.524], [-6.642, 1.108, 6.206], [-12.234, -3.357, 6.301], [-3.799, -0.872, 6.6], [-11.198, -1.119, 6.672], [-0.454, 0.154, 6.848], [-7.737, 0.216, 6.794], [-3.781, 1.554, 6.367], [-9.745, -3.112, 6.532], [-1.946, 0.547, 7.758], [-8.841, 1.001, 7.563], [-11.101, -2.605, 7.008], [-5.375, 2.04, 6.966], [-7.082, -0.817, 7.722], [-1.296, 3.596, 7.93], [-11.295, -2.778, 8.524], [-5.792, 1.951, 8.684], [-7.218, -1.161, 9.461], [-1.533, 3.453, 9.464], [-3.398, -0.469, 9.555], [-10.554, -0.31, 9.564], [-2.412, 2.233, 9.752], [-8.168, -2.576, 9.836], [-11.553, -1.703, 9.888], [-5.867, 2.903, 9.888], [-0.629, 0.097, 9.94], [-8.143, 0.191, 10.116], [-13.193, -1.254, 10.18], [-5.645, -1.229, 10.121], [-9.582, 0.618, 10.336], [-2.25, 0.6, 10.301], [-5.383, 2.136, 11.133], [-11.106, -2.669, 11.299], [-9.9, 0.583, 11.866], [-2.55, 0.795, 12.065], [-5.703, 1.935, 12.843], [-11.355, -2.641, 12.813], [-2.324, 3.314, 12.249], [-7.338, -1.448, 12.044], [-12.089, -3.882, 13.315], [-6.64, 0.546, 13.433], [-8.36, -2.62, 12.936], [-2.705, 2.002, 12.993], [-12.207, -1.419, 13.153], [-5.074, -1.33, 13.313], [-9.993, -2.505, 13.511], [-4.121, 2.002, 13.583], [-6.56, -0.979, 13.3], [-13.892, -1.002, 13.275], [-1.635, 2.138, 14.126], [-7.371, -1.85, 14.316], [-15.786, 1.49, 17.139], [-13.668, -0.352, 17.143], [-18.387, 0.572, 17.161], [-16.27, -1.273, 17.158], [-20.987, -0.345, 17.197], [-18.869, -2.192, 17.167], [-23.594, -1.271, 17.184], [-21.472, -3.118, 17.191], [-26.19, -2.193, 17.141], [-24.073, -4.037, 17.159], [-14.677, -1.58, 19.765], [-14.196, 1.187, 19.764], [-17.276, -2.5, 19.776], [-16.794, 0.266, 19.766], [-19.878, -3.422, 19.786], [-19.394, -0.656, 19.784], [-22.484, -4.346, 19.783], [-21.999, -1.58, 19.782], [-25.084, -5.268, 19.774], [-24.603, -2.503, 19.774], [-15.214, -0.038, 22.342], [-13.096, -1.883, 22.342], [-17.815, -0.96, 22.342], [-15.697, -2.805, 22.342], [-20.415, -1.883, 22.342], [-18.298, -3.727, 22.342], [-23.016, -2.805, 22.342], [-20.898, -4.649, 22.342], [-25.617, -3.727, 22.342], [-23.499, -5.571, 22.342], [-15.759, 1.498, 24.709], [-13.641, -0.346, 24.709], [-18.36, 0.576, 24.709], [-16.242, -1.268, 24.709], [-20.96, -0.346, 24.709], [-18.843, -2.19, 24.709], [-23.561, -1.268, 24.709], [-21.443, -3.112, 24.709], [-26.162, -2.19, 24.709], [-24.044, -4.034, 24.709]]}, "structure_relaxed_by_DFT": {"cell_angstrom": [[-1.635, 4.611, 0.0], [-13.004, -4.611, 0.0], [0.0, 0.0, 30.209]], "elements": ["O", "O", "Al", "P", "O", "O", "O", "O", "Al", "P", "O", "O", "O", "O", "P", "Al", "O", "O", "O", "O", "Al", "P", "O", "O", "O", "O", "Al", "P", "O", "O", "O", "O", "P", "Al", "O", "O", "O", "O", "Al", "P", "O", "O", "O", "O", "Al", "P", "O", "O", "O", "O", "P", "Al", "O", "O", "Au", "Au", "Au", "Au", "Au", "Au", "Au", "Au", "Au", "Au", "Au", "Au", "Au", "Au", "Au", "Au", "Au", "Au", "Au", "Au", "Au", "Au", "Au", "Au", "Au", "Au", "Au", "Au", "Au", "Au", "Au", "Au", "Au", "Au", "Au", "Au", "Au", "Au", "Au", "Au"], "positions_angstrom": [[-1.717, 0.103, 5.5], [-8.666, -0.375, 5.698], [-10.153, 0.272, 6.578], [-2.865, 0.334, 6.524], [-6.642, 1.108, 6.206], [-12.234, -3.357, 6.301], [-3.799, -0.872, 6.6], [-11.198, -1.119, 6.672], [-0.454, 0.154, 6.848], [-7.737, 0.216, 6.794], [-3.781, 1.554, 6.367], [-9.745, -3.112, 6.532], [-1.946, 0.547, 7.758], [-8.841, 1.001, 7.563], [-11.101, -2.605, 7.008], [-5.375, 2.04, 6.966], [-7.082, -0.817, 7.722], [-1.296, 3.596, 7.93], [-11.295, -2.778, 8.524], [-5.792, 1.951, 8.684], [-7.218, -1.161, 9.461], [-1.533, 3.453, 9.464], [-3.398, -0.469, 9.555], [-10.554, -0.31, 9.564], [-2.412, 2.233, 9.752], [-8.168, -2.576, 9.836], [-11.553, -1.703, 9.888], [-5.867, 2.903, 9.888], [-0.629, 0.097, 9.94], [-8.14, 0.197, 10.098], [-13.191, -1.254, 10.168], [-5.645, -1.229, 10.117], [-9.579, 0.616, 10.334], [-2.248, 0.601, 10.302], [-5.382, 2.133, 11.126], [-11.112, -2.657, 11.3], [-9.884, 0.579, 11.862], [-2.552, 0.787, 12.051], [-5.694, 1.942, 12.847], [-11.347, -2.648, 12.819], [-2.288, 3.31, 12.295], [-7.354, -1.43, 12.027], [-12.065, -3.897, 13.31], [-6.643, 0.553, 13.416], [-8.341, -2.629, 12.94], [-2.687, 1.983, 12.999], [-12.199, -1.435, 13.183], [-5.068, -1.31, 13.261], [-9.974, -2.505, 13.495], [-4.11, 1.993, 13.573], [-6.556, -0.97, 13.274], [-13.878, -1.017, 13.385], [-1.622, 2.059, 14.134], [-7.34, -1.856, 14.293], [-15.793, 1.558, 16.884], [-13.678, -0.283, 16.771], [-18.402, 0.644, 16.864], [-16.282, -1.2, 16.884], [-20.994, -0.27, 16.929], [-18.881, -2.117, 16.863], [-23.615, -1.2, 16.919], [-21.481, -3.052, 16.943], [-26.206, -2.122, 16.808], [-24.094, -3.967, 16.843], [-14.682, -1.548, 19.396], [-14.202, 1.212, 19.391], [-17.283, -2.471, 19.412], [-16.802, 0.299, 19.408], [-19.888, -3.388, 19.431], [-19.401, -0.628, 19.426], [-22.502, -4.316, 19.422], [-22.014, -1.545, 19.426], [-25.097, -5.245, 19.398], [-24.618, -2.479, 19.407], [-15.214, -0.077, 21.879], [-13.096, -1.921, 21.879], [-17.815, -0.999, 21.879], [-15.697, -2.844, 21.879], [-20.415, -1.921, 21.879], [-18.298, -3.766, 21.879], [-23.016, -2.844, 21.879], [-20.898, -4.688, 21.879], [-25.617, -3.766, 21.879], [-23.499, -5.61, 21.879], [-15.759, 1.46, 24.246], [-13.641, -0.384, 24.246], [-18.36, 0.538, 24.246], [-16.242, -1.307, 24.246], [-20.96, -0.384, 24.246], [-18.842, -2.229, 24.246], [-23.561, -1.307, 24.246], [-21.443, -3.151, 24.246], [-26.162, -2.229, 24.246], [-24.044, -4.073, 24.246]]}, "notes_on_the_results": {"warnings": ["The face's reconstructions come from short searches, so the film or the bare face may prefer yet another."], "why_null": "Values of contact_angle_degrees that aren't known to be sound are left out."}, "run_times": ["search of a film's placings with PET-MAD (94 atoms): 96 s on 16 vCPUs (AMD EPYC).", "r²SCAN+rVV10 relaxation of a slab, 5 runs (40 to 94 atoms): 48 to 282 s each on 16 vCPUs (AMD EPYC).", "r²SCAN+rVV10 single point of a bare slab, 2 runs (54 atoms): 21 s each on 16 vCPUs (AMD EPYC, Intel Xeon).", "r²SCAN+rVV10 single point of a bare film in the DFT code, 2 runs (40 atoms): 24 to 79 s each on 16 vCPUs (AMD EPYC, Intel Xeon).", "r²SCAN+rVV10 single point of a joined cell, 2 runs (94 atoms): 48 to 123 s each on 16 vCPUs (AMD EPYC, Intel Xeon).", "r²SCAN+rVV10 single point of a crystal (18 atoms): 4 s on 16 vCPUs (AMD EPYC).", "HSE06 single point of a crystal (18 atoms): 16 s on 16 vCPUs (Intel Xeon).", "search of a film's placings with PET-MAD (94 atoms): 80 s on 16 vCPUs (AMD EPYC).", "r²SCAN+rVV10 relaxation of a joined cell (94 atoms): 423 s on 16 vCPUs (Intel Xeon).", "r²SCAN+rVV10 relaxation of a bare slab, 2 runs (54 atoms): 62 to 150 s each on 16 vCPUs (Intel Xeon).", "r²SCAN+rVV10 relaxation of a bare film in the DFT code, 2 runs (40 atoms): 179 to 271 s each on 16 vCPUs (Intel Xeon)."]}